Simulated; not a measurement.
{"formula": "Ba4Ge2Te5Se3", "space_group": "P1", "property": "Bader charges", "method": {"name": "r²SCAN+rVV10, with Bader's analysis of the density", "program": "our DFT code", "known_error": "In our tests on over 100 crystals, our DFT code's and VASP's mean charges of an element differed by 0.01 e in the median, and by about 0.3 e at most, in perchlorates, where our DFT code's match a calculation with all the electrons."}, "notes": ["Sites are numbered by element in the order of the structure's list, and are given only where an element's atoms differ by 0.05 e or more.", "A Bader charge is not an oxidation state: in a salt it's usually smaller, and in an alloy it also counts how the atoms share the space.", "Our own script averages the atoms' charges, and gives any maximum of the density on a bond between two like atoms of a non-metal or metalloid to those atoms.", "The values leave out spin–orbit coupling.", "The remaining notes are on the crystal's structure and ground state.", "Without spin–orbit coupling, a narrow gap in r²SCAN+rVV10 of a compound of Sb, Te, Hg or Tl can be too wide as well as too narrow.", "With spin–orbit coupling a gap in r²SCAN+rVV10 is usually too narrow, so it needn't be nearer the real one than the gap without."], "values": {"mean_charges_e": {"Ba": 1.45, "Ge": 0.66, "Te": -0.83, "Se": -0.99}, "charges_of_unlike_sites_e": {"Ge1": 0.73, "Ge2": 0.58, "Te1": -0.83, "Te2": -0.85, "Te3": -0.79, "Te4": -0.84, "Te5": -0.85}, "mean_basin_volumes_Å3": {"Ba": 28.5, "Ge": 17.5, "Te": 46.8, "Se": 34.8}}, "structure": {"cell": {"a": 7.325, "b": 7.487, "c": 9.367, "alpha": 108.38, "beta": 90.02, "gamma": 89.92}, "sites": [["Ba", "1a", 0, 0, 0], ["Ba", "1a", -0.0004, 0.9819, 0.504], ["Ba", "1a", 0.5176, 0.5382, 0.3945], ["Ba", "1a", 0.5214, 0.5242, 0.8809], ["Ge", "1a", 0.0112, 0.5478, 0.645], ["Ge", "1a", 0.5101, 0.9772, 0.2456], ["Te", "1a", 0.0059, 0.371, 0.3608], ["Te", "1a", 0.007, 0.3648, 0.8368], ["Te", "1a", 0.2432, 0.7447, 0.1836], ["Te", "1a", 0.5054, 0.1442, 0.5329], ["Te", "1a", 0.5079, 0.1592, 0.0526], ["Se", "1a", 0.2615, 0.7552, 0.7], ["Se", "1a", 0.7586, 0.7565, 0.7], ["Se", "1a", 0.7617, 0.771, 0.1908]], "relaxed_in": "r²SCAN+rVV10", "starting_structure": "a calculated one from the Materials Project"}, "ground_state": {"method": "r²SCAN+rVV10", "program": "our DFT code", "energy_above_hull_meV_per_atom": 14, "magnetic_order": "none"}, "run_times": {"this_property": ["Our DFT code, r²SCAN+rVV10 single point with Bader charges (14 atoms, 90 k-points): 41 s on 16 vCPUs (AMD EPYC)."]}}